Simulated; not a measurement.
{"formula": "Zr11VO24", "space_group": "P1", "property": "effective masses", "method": {"name": "r²SCAN+U without spin–orbit coupling or phonons, as the bare bands' conductivity masses, averaged over each edge's carriers at 300 K", "program": "The DFT code and BoltzTraP2 26.3.1"}, "notes": ["A carrier's mass is the harmonic mean over directions.", "The distance to the next band is the least at one k-point, among the states within 0.1 eV of the edge.", "A density-of-states mass is that of one band with both spins which would hold as many carriers.", "The moments are held in their order, which a real crystal may have lost at 300 K. Another order, even of nearly the same energy, can halve or double a heavy mass.", "Values are capped at 50 mₑ. A heavier mass is only rough, and the interpolation's noise can make it far too light.", "The calculated cell is nearly 3 copies of a smaller one. That folds the bands, so the next band can be the same one, brought from another wavevector.", "These masses can depend strongly on the U, and with the same U two codes differed by a quarter in one of our tests. Real carriers in such a crystal may hop as small polarons, which are left out.", "The remaining notes are on the crystal's structure and ground state.", "r²SCAN+U can choose the wrong magnetic order, or give one to a crystal that really has none.", "A U can give moments to a compound with one d electron that really has none, as it does the metal SrVO₃, and VO₂, whose ions really pair."], "caution": "Some of these results are doubtful; see the notes after them.", "structure": {"cell": {"a": 6.835, "b": 7.241, "c": 9.508, "alpha": 93.46, "beta": 91.55, "gamma": 115.98}, "sites": [["Zr", "1a", 0, 0, 0], ["Zr", "1a", 0.018, 0.5414, 0.9569], ["Zr", "1a", 0.1313, 0.7771, 0.6467], ["Zr", "1a", 0.1634, 0.3158, 0.598], ["Zr", "1a", 0.3201, 0.6625, 0.3342], ["Zr", "1a", 0.3582, 0.2035, 0.291], ["Zr", "1a", 0.4669, 0.429, 0.975], ["Zr", "1a", 0.6535, 0.3269, 0.6701], ["Zr", "1a", 0.6869, 0.8703, 0.6254], ["Zr", "1a", 0.7953, 0.1084, 0.3061], ["Zr", "1a", 0.8327, 0.6515, 0.2664], ["V", "1a", 0.5311, 0.975, 0.9338], ["O", "1a", 0.0234, 0.4744, 0.7224], ["O", "1a", 0.0295, 0.9896, 0.2237], ["O", "1a", 0.0412, 0.0131, 0.6278], ["O", "1a", 0.065, 0.7137, 0.429], ["O", "1a", 0.0928, 0.6071, 0.1691], ["O", "1a", 0.1229, 0.3113, 0.9755], ["O", "1a", 0.1239, 0.3274, 0.3747], ["O", "1a", 0.0898, 0.8176, 0.8684], ["O", "1a", 0.3631, 0.1315, 0.0457], ["O", "1a", 0.3614, 0.6555, 0.5593], ["O", "1a", 0.3997, 0.3849, 0.7626], ["O", "1a", 0.3912, 0.7131, 0.9545], ["O", "1a", 0.4203, 0.2634, 0.5043], ["O", "1a", 0.445, 0.9673, 0.3042], ["O", "1a", 0.4578, 0.9927, 0.7202], ["O", "1a", 0.4576, 0.4971, 0.2078], ["O", "1a", 0.6901, 0.8108, 0.3881], ["O", "1a", 0.6991, 0.3216, 0.8944], ["O", "1a", 0.7341, 0.0522, 0.09], ["O", "1a", 0.7111, 0.3469, 0.2924], ["O", "1a", 0.7621, 0.9533, 0.84], ["O", "1a", 0.7719, 0.632, 0.6382], ["O", "1a", 0.7868, 0.6613, 0.0436], ["O", "1a", 0.7894, 0.1651, 0.5418]], "relaxed_in": "r²SCAN+U (U = 1 eV on V)", "starting_structure": "a calculated one from the Materials Project"}, "values": {"electron_mass_mₑ": 25, "electron_masses_by_direction_mₑ": {"at 13° from the normal to the ac plane": 10, "at 13° from a": "over 50", "at 2° from the normal to the ab plane": "over 50"}, "electron_density_of_states_mass_mₑ": 8.3, "effective_density_of_conduction_states_at_300_K_per_cm3": 6e+20, "distance_to_the_next_conduction_band_of_its_spin_eV": 0.07, "distance_to_the_conduction_bottom_of_the_other_spin_eV": 0.73, "hole_mass_mₑ": 32, "hole_masses_by_direction_mₑ": {"at 4° from a": 12, "at 4° from the normal to the ac plane": "over 50", "at 2° from c": "over 50"}, "hole_density_of_states_mass_mₑ": 10, "effective_density_of_valence_states_at_300_K_per_cm3": 7.9e+20, "distance_to_the_next_valence_band_of_its_spin_eV": 0.99, "distance_to_the_valence_top_of_the_other_spin_eV": 1.08}, "ground_state": {"method": "r²SCAN+U", "program": "dft", "energy_above_hull_meV_per_atom": 20, "magnetic_order": "ferromagnetic", "kind_of_order_is_decided_in_this_method": false}, "notes_on_the_results": {"notes": ["Electrons: 10.0 mₑ at 13° from the normal to the ac plane, 53 at 13° from a and 440 at 2° from the normal to the ab plane, with a harmonic mean of 24.8. Their density-of-states mass, that of one band with both spins which would hold as many carriers as all their valleys do, is 8.30 mₑ. At the edge's own wavevector, the next band of its spin lies 0.16 eV higher. Among the states within 0.1 eV of the edge, that vertical distance falls to about 0.07 eV. The other spin's edge lies about 0.73 eV higher.", "Holes: 12.1 mₑ at 4° from a, 94 at 4° from the normal to the ac plane and 640 at 2° from c, with a harmonic mean of 31.5. Their density-of-states mass, that of one band with both spins which would hold as many carriers as all their valleys do, is 9.96 mₑ. At the edge's own wavevector, the next band of its spin lies 1.11 eV lower. Among the states within 0.1 eV of the edge, that vertical distance falls to about 0.99 eV. The other spin's edge lies about 1.08 eV lower.", "The gap of these bands, 1.74 eV, is well under HSE06's, 3.38, but HSE06 can overstate the gaps of such compounds, so either may be the nearer.", "The remaining notes are on the crystal's structure and ground state.", "The magnetic order is undecided, since the lowest states are too close to rank with confidence."], "on_the_method": {"known_error": "We have no test on magnets or on bands as narrow as its electrons' and holes', whose masses depend strongly on the functional and the U, and whose real carriers often hop as small polarons."}}, "run_times": {"this_property": ["r²SCAN+U single point with band energies, 4 runs (36 atoms, 100 k-points, spin-polarised): from 2.2 min (bands at 66 k-points) to 5.8 min (bands at 320 k-points) on 16 vCPUs (AMD EPYC), summing to 16 min.", "BoltzTraP2, band interpolation and Boltzmann transport (36 atoms, 3 bands, 100 irreducible k-points): 3 s on 4 vCPUs (AMD EPYC).", "Together these used 4.2 vCPU-hours."]}}